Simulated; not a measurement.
{"formula": "Tc2Ru5Ir", "space_group": "Amm2", "property": "relaxed structure and formation energy", "method": {"name": "r²SCAN", "program": "dft", "known_error": "On alloys and other crystals with few anions or none in our tests, it missed measured formation enthalpies by 0.05 eV per atom and volumes by 1.5% on average. Its competing phases and elements may have used any of our builds. Put on one zero, their energies agreed within 0.13 meV per atom in nine of ten, but about one magnetic run in fifty ended in another state."}, "notes": ["A learned potential took the relaxation's first steps, and DFT finished it. No distortion of lower symmetry was looked for, except any that an order of spins or orbitals brings, so the crystal may be unstable against one.", "The values with spin–orbit coupling rest on a further run, with no atom moved. All the others leave it out.", "The hull is built from a list of measured and predicted phases of these elements, in the same method. Most of those were relaxed by a learned potential and then loosely by DFT, which in a few left the potential's cell as it was.", "In our tests the cohesive energies of 22 transition metals missed by 0.4 eV per atom on average, and a compound carries its elements' errors in proportion.", "The density takes Tc's mass number as 98.", "The states at the Fermi level are averaged over about 0.1 eV.", "A label such as Tc1 counts that element's sites, in the structure's order.", "The formation energy is relative to hcp Tc, hcp Ru and fcc Ir.", "Our list of phases has no other structure of this formula, so none was compared.", "Technetium has no stable isotope, so this crystal is radioactive."], "values": {"formation_energy_eV_per_atom": -0.126, "energy_above_hull_meV_per_atom": 0, "cohesive_energy_eV_per_atom": 6.52, "band_gap_eV": 0.0, "states_at_fermi_level_per_eV_per_atom": 0.68, "unenhanced_sommerfeld_coefficient_mJ_per_K2_per_mol_of_atoms": 1.6, "density_g_per_cm3": 13.53, "volume_Å3_per_atom": 13.71, "magnetic_order": "none", "formation_energy_with_spin_orbit_eV_per_atom": -0.127, "band_gap_with_spin_orbit_eV": 0.0, "states_at_fermi_level_with_spin_orbit_per_eV_per_atom": 0.68, "dimensions_of_bonding": 3, "is_polar": true, "nearest_neighbours_Å": {"Tc–Ru": 2.65, "Tc–Ir": 2.67}, "neighbours": {"Tc1": "10 Ru at 2.65 to 2.74 Å and 2 Ir at 2.67 Å [anticuboctahedron]", "Tc2": "10 Ru at 2.65 to 2.73 Å and 2 Ir at 2.72 Å [anticuboctahedron]", "Ru1": "4 Tc (2 at 2.66 and 2 at 2.72 Å) and 8 Ru (4 at 2.67, 2 at 2.71 and 2 at 2.72 Å) [anticuboctahedron]", "Ru2": "4 Tc (2 at 2.65, 1 at 2.69 and 1 at 2.74 Å), 6 Ru at 2.65 to 2.74 Å and 2 Ir at 2.67 Å [anticuboctahedron]", "Ru3": "4 Tc (2 at 2.65, 1 at 2.70 and 1 at 2.73 Å), 6 Ru at 2.65 to 2.74 Å and 2 Ir at 2.71 and 2.72 Å [anticuboctahedron]", "Ir": "4 Tc (2 at 2.67 and 2 at 2.72 Å) and 8 Ru (4 at 2.67, 2 at 2.71 and 2 at 2.72 Å) [anticuboctahedron]"}, "shortest_distances_of_other_pairs_Å": {"Tc–Tc": 3.78}, "lowest_mixture_of_other_formulas": [{"formula": "TcRu3", "space_group": "P6_3/mmc", "share_of_atoms": 0.5, "formation_energy_eV_per_atom": -0.07, "structure_is_from": "the Materials Project"}, {"formula": "TcIr", "space_group": "Pmma", "share_of_atoms": 0.25, "formation_energy_eV_per_atom": -0.326, "structure_is_from": "OQMD"}, {"formula": "Ru", "share_of_atoms": 0.25}], "energy_above_that_mixture_meV_per_atom": -10}, "structure": {"cell": {"a": 4.292, "b": 5.437, "c": 9.399}, "sites": [["Tc", "2a", 0, 0, 0], ["Tc", "2b", 0.5, 0, 0.3308], ["Ru", "2a", 0, 0, 0.4976], ["Ru", "4d", 0, 0.2476, 0.2478], ["Ru", "4e", 0.5, 0.2481, 0.0817], ["Ir", "2b", 0.5, 0, 0.8317]], "relaxed_in": "r²SCAN", "before_relaxation": {"source": "a guess, made by putting other elements into another crystal's structure, and relaxing or resizing it with learned potentials", "space_group": "Amm2", "cell": {"a": 4.3, "b": 5.444, "c": 9.418}, "sites": [["Tc", "2a", 0, 0, 0], ["Tc", "2b", 0.5, 0, 0.3301], ["Ru", "2a", 0, 0, 0.4977], ["Ru", "4d", 0, 0.2491, 0.2459], ["Ru", "4e", 0.5, 0.25, 0.0813], ["Ir", "2b", 0.5, 0, 0.8296]]}}, "notes_on_the_results": {"notes": ["The relaxed crystal is itself among the listed phases, one built by analogy with a form of Mo₂Ru₅Ir.", "No lower state came from starting with parallel spins."]}, "run_times": {"relaxation_and_ground_state": ["The learned potential PET-MAD, first guess at the structure, which DFT may not use (8 atoms): 17 s on 4 vCPUs (AMD EPYC).", "r²SCAN single point, 5 runs (8 atoms): from 13 s (300 k-points, light settings) to 37 s (864 k-points) on 4 vCPUs (Intel Xeon), summing to 1.9 min.", "r²SCAN relaxation, 2 runs (8 atoms): 18 s (360 k-points, 5 steps) and 27 s (864 k-points, 4 steps) on 16 vCPUs (Intel Xeon).", "r²SCAN single point with band energies (8 atoms, 441 k-points, bands at 317 k-points): 20 s on 16 vCPUs (Intel Xeon).", "r²SCAN single point with density of states (8 atoms, 189 k-points, 1,512-point k-mesh for the density of states): 45 s on 4 vCPUs (Intel Xeon).", "r²SCAN+SOC single point with density of states (8 atoms, 189 k-points, 1,512-point k-mesh for the density of states): 35 s on 16 vCPUs (Intel Xeon).", "Together these used 39 vCPU-minutes."]}}